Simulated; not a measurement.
{"formula": "CsKTiS3", "space_group": "C2/c", "property": "effective masses", "method": {"name": "r²SCAN+rVV10 without spin–orbit coupling or phonons, as the bare bands' conductivity masses, averaged over each edge's carriers at 300 K", "program": "The DFT code and BoltzTraP2 26.3.1"}, "notes": ["A carrier's mass is the harmonic mean over directions.", "The distance to the next band is the least at one k-point, among the states within 0.1 eV of the edge.", "Values are capped at 50 mₑ. A heavier mass is only rough, and the interpolation's noise can make it far too light.", "Coordinates of k are in the reciprocal axes of the conventional cell.", "The remaining notes are on the crystal's structure and ground state.", "The gap in r²SCAN+rVV10 is typically 20 to 30% too narrow, by our tests."], "caution": "Some of these results are doubtful; see the notes after them.", "values": {"electron_mass_mₑ": 5.2, "electron_masses_by_direction_mₑ": {"along [10−1]": 2.6, "at 4° from [101]": 5.6, "along b": "over 50"}, "electron_density_of_states_mass_mₑ": 5.1, "effective_density_of_conduction_states_at_300_K_per_cm3": 2.9e+20, "conduction_bottom_at": "zone-boundary point k = (0, 1, 0)", "distance_to_the_next_conduction_band_eV": 0.23, "hole_mass_mₑ": 1.2, "hole_masses_by_direction_mₑ": {"at 15° from c": 0.6, "at 15° from the normal to the bc plane": 1.2, "along b": "over 50"}, "hole_density_of_states_mass_mₑ": 2.7, "effective_density_of_valence_states_at_300_K_per_cm3": 1.1e+20, "valence_top_at": "zone-boundary point k = (0, 1, 0)", "distance_to_the_next_valence_band_eV": 0.2}, "structure": {"cell": {"a": 7.304, "b": 14.487, "c": 6.673, "beta": 103.26}, "sites": [["Cs", "4e", 0, 0.2567, 0.25], ["K", "4e", 0, 0.5919, 0.25], ["Ti", "4e", 0, 0.9554, 0.25], ["S", "4e", 0, 0.8013, 0.25], ["S", "8f", 0.2096, 0.0392, 0.5012]], "relaxed_in": "r²SCAN+rVV10", "starting_structure": "a calculated one from the Alexandria database"}, "ground_state": {"method": "r²SCAN+rVV10", "program": "dft", "energy_above_hull_meV_per_atom": 32, "magnetic_order": "none"}, "notes_on_the_results": {"notes": ["Electrons, whose edge lies at the zone-boundary point k = (0, 1, 0): 2.62 mₑ along [10−1], 5.63 at 4° from [101] and 52 along b, with a harmonic mean of 5.18. Their density-of-states mass, with all bands and valleys, is 5.14 mₑ. At the edge's own wavevector, the next band lies 0.59 eV higher. Among the states within 0.1 eV of the edge, that vertical distance falls to about 0.23 eV.", "Holes, whose edge lies at the zone-boundary point k = (0, 1, 0): 0.60 mₑ at 15° from c, 1.25 at 15° from the normal to the bc plane and 470 along b, with a harmonic mean of 1.21. Their density-of-states mass, with all bands and valleys, is 2.73 mₑ. At the edge's own wavevector, the next band lies 0.32 eV lower. Among the states within 0.1 eV of the edge, that vertical distance falls to about 0.20 eV."], "on_the_method": {"known_error": "We have no test on bands as narrow as its electrons', whose masses depend strongly on the functional, and whose real carriers often hop as small polarons, while in our tests the holes' masses of nine semiconductors were 13% off HSE06's."}}, "run_times": {"this_property": ["r²SCAN+rVV10 single point with band energies, 5 runs (12 atoms, 32 k-points): from 8 s (bands at 53 k-points) to 30 s (bands at 320 k-points) on 16 vCPUs (Intel Xeon), summing to 99 s.", "r²SCAN+rVV10 single point with band energies (12 atoms, 32 k-points, bands at 1 k-point): 11 s on 4 vCPUs (Intel Xeon).", "BoltzTraP2, band interpolation and Boltzmann transport (12 atoms, 5 bands, 562 irreducible k-points): 5 s on 4 vCPUs (AMD EPYC).", "Together these used 27 vCPU-minutes."]}}